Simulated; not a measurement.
{"step": "SiCl2N(CH3)2* → SiClN(CH3)2* + Cl*", "face": "tetragonal WSi₂(112)", "about": "Part of a network of reactions for the thermal atomic layer deposition of WSi2 on itself. The slab was cut from the crystal at rev-vdW-DF2's lattice (a = 3.226, c = 7.858 Å), and is 8.4 Å thick, with its lowest 57% of atoms held and Si outermost. In rev-vdW-DF2 it had the lowest surface energy of 19 endings of 9 low-index faces that aren't polar, each in its smallest cell, at chemical potentials midway between those of the film's equilibria with its two neighbouring solids. In rev-vdW-DF2's tests of this slab with Cl, CO and an adatom, a finer k-mesh than the energies' moved an energy of adsorption by up to 0.005 eV (0.3%), a wider cell (where the site was the same) by 0.04 eV (2.4%), and more held layers by 0.09 eV (5.5%), where the percentages are of those energies' mean size. Its outer atoms shift off their symmetric places, in patterns that lie within 0.02 eV a cell of one another. The film is taken to be this form of the crystal, though it may grow in another, or be amorphous.", "method": "Plane-wave PAW DFT in our DFT code. rev-vdW-DF2 made the structures and vibrations, from starts that learned potentials proposed, and r²SCAN+rVV10, optB88-vdW and RPBE are single points on those structures. optB88-vdW is close kin to rev-vdW-DF2, so their agreement shows little, and RPBE has no dispersion, so it binds large fragments too weakly. A star marks what is adsorbed. Each fragment is alone in its cell on a clean face, where a film that grows is crowded and rough. Energies are electronic, with no zero-point energy unless they say so. The slab is W24Si60, with its lowest 48 atoms held, in a cell of 1.24 nm² by 25 Å, with a dipole correction. Its k-mesh is 2×2 shifted for structures and 3×3 for energies, which are extrapolated from a Gaussian smearing of 0.2 eV. Each energy had a search for lower electronic states. rev-vdW-DF2's also tested for a magnet, and the other methods have spin only where it found one. Wavenumbers are with the slab held still, so by the reduced mass the stretch of a bond to one of its atoms is too low, by up to about half where that atom is much the lighter. Reactants and products are each at their lowest found, and apart, from runs that aren't among those timed here. Atoms count as bonded within 1.22 times the sum of their covalent radii plus 0.1 Å, and hollows of different stacking aren't told apart.", "search": "The learned potential PET-MAD began 18 scans and 40 guesses with the bonds half made, and refined the lowest, which it also tried at 24 other places. Another learned potential climbed from 32 copies of the lowest tops. DFT tried 2 of the lowest paths, and a lower one may exist. Moves between sites and conformers are taken to be faster than the step. One calculator jumped between all these structures, which is the likely cause of any warning on its trajectory's energy.", "known_errors": ["Against 15 barriers of small molecules on Ru, Rh, Ir and NiAl, derived from measurements (three are those of functionals that match molecular beams, one of them RPBE), the mean absolute error was 0.41 eV (46% of the mean size) in rev-vdW-DF2, 0.50 (55%) in r²SCAN+rVV10, 0.35 (39%) in optB88-vdW and 0.16 (18%) in RPBE. On average rev-vdW-DF2 put the 7 from the gas 0.56 eV (77%) too low, the 5 splittings on the surface 0.29 eV (31%) too low and the 3 recombinations 0.28 eV (22%) too high. In rev-vdW-DF2, 29 differences between them of over 0.2 eV (0.87 on average) were 58% off, and 86% had the right sign. So rev-vdW-DF2 missed our pass mark (0.2 eV and 25%, with differences under 50% off and 85% right in sign). RPBE met it. Trends between faces are barely tested. No measured case had a halogen, a precursor or a large ligand, or was on Mo or a silicide.", "A random 162 steps were searched again on PET-MAD alone, about three times as hard and from another seed. In rev-vdW-DF2 its top was over 0.1 eV lower (about 14% of a typical barrier) in 24, and that much higher in 11. Only 10 of the lower ones were converged saddles that lead to the products, and those were at most 0.5 eV lower.", "As a test of the program alone, VASP made r²SCAN+rVV10 single points on the same structures for 1099 steps of smaller fragments without spin. Its barriers differed from our DFT code's by a mean 0.004 eV (0.6% of their mean size), and by at most 0.03."], "outcome": "The top is a saddle that was converged on DFT's forces, with a negative curvature along its mode. DFT relaxations from its two sides gave the structures before and after it. Those could stop at 0.05 eV/Å, so either may be a shelf and no true minimum.", "top_above_the_reactants_eV": {"rev-vdW-DF2": 0.23, "r²SCAN+rVV10": 0.27, "optB88-vdW": 0.26, "RPBE": 0.2, "range": "0.07 eV, 29% of their mean size (0.04 eV without RPBE)"}, "reaction_energy_eV": {"rev-vdW-DF2": -0.08, "r²SCAN+rVV10": -0.09, "optB88-vdW": -0.07, "RPBE": -0.29, "range": "0.22 eV, 166% of their mean size (0.02 eV without RPBE)", "signs": "agree"}, "rates": {"about": "By transition-state theory, at kT/h over the highest in free energy of the top and the two sides, with no tunnelling, diffusion or count of equivalent paths. Where two fragments meet, a constant is per site, and is to be multiplied by both coverages. The adsorbate's atoms vibrate harmonically on a rigid slab, with imaginary modes and those under 50 cm⁻¹ raised to that, which understates the entropy of what is loosely bound.", "°C": [200, 300, 400], "forward": {"rev-vdW-DF2_zero_point_change_to_the_top_eV": -0.03, "rev-vdW-DF2_prefactor_over_the_top_at_300_°C_per_s": "4.7e+12", "log10_rate_constant_per_s": {"rev-vdW-DF2": [10.5, 10.9, 11.2], "r²SCAN+rVV10": [10.1, 10.5, 10.9], "optB88-vdW": [10.2, 10.7, 11.0], "RPBE": [10.8, 11.2, 11.4], "range": [0.7, 0.7, 0.5], "range_without_RPBE": [0.4, 0.4, 0.3]}}, "backward": {"rev-vdW-DF2_zero_point_change_to_the_top_eV": -0.01, "rev-vdW-DF2_prefactor_over_the_top_at_300_°C_per_s": "1.7e+12", "log10_rate_constant_per_s": {"rev-vdW-DF2": [9.1, 9.6, 10.0], "r²SCAN+rVV10": [8.5, 9.1, 9.6], "optB88-vdW": [8.8, 9.4, 9.9], "RPBE": [7.2, 8.1, 8.7], "range": [1.9, 1.5, 1.3], "range_without_RPBE": [0.6, 0.5, 0.4]}}}, "in_rev-vdW-DF2": {"apart": {"SiCl2N(CH3)2*": "N to 1 Si; Si to 1 Si and 1 W", "SiClN(CH3)2*": "N to 1 Si; Si to 2 Si and 1 W", "Cl*": "Cl to 1 Si"}, "along_the_path": {"before": {"eV_against_the_top_on_the_structures_mesh": -0.22, "parting_Si10–Cl11_Å": 2.11, "bonded": "N to 1 Si; Si to 2 Si and 1 W"}, "top": {"eV_against_the_top_on_the_structures_mesh": 0.0, "parting_Si10–Cl11_Å": 2.4, "bonded": "N to 1 Si; Si to 3 Si and 1 W; Cl to 1 Si"}, "after": {"eV_against_the_top_on_the_structures_mesh": -0.42, "parting_Si10–Cl11_Å": 3.52, "bonded": "N to 1 Si; Si to 2 Si and 1 W; Cl to 1 Si"}}, "at_the_top": {"bonds_to_the_slab_Å": {"N5–Si(s)": [2.01], "Si10–W(s)": [2.42], "Si10–Si(s)": [2.72, 2.77, 2.88], "Cl11–Si(s)": [2.41]}, "own_bonds_Å": {"C1–N5": 1.49, "N5–C6": 1.49, "N5–Si10": 1.89, "Si10–Cl11": 2.4, "Si10–Cl12": 2.1}, "bader_charge_e": -0.59, "bader_charges_e": {"C1": 0.28, "N5": -1.5, "C6": 0.28, "Si10": 1.55, "Cl11": -0.67, "Cl12": -0.74}, "work_function_eV": {"clean": 4.63, "with_it": 3.95}, "d_band_centre_of_the_bonded_atoms_when_clean_eV": -0.31, "largest_move_of_a_slab_atom_Å": 0.3, "wavenumbers_cm-1": "56i 64 74 85 138 142 176 204 206 220 240 256 277 325 375 450 522 529 873 999 1074 1094 1144 1204 1386 1413 1420 1425 1440 1446 2931 2937 3003 3015 3025 3028", "structure_Å": "C1 0.00 0.00 2.57; H2 -0.58 0.70 1.95; H3 -0.48 -0.10 3.55; H4 1.02 0.39 2.68; N5 0.07 -1.33 1.90; C6 0.89 -2.26 2.73; H7 1.92 -1.86 2.81; H8 0.93 -3.25 2.27; H9 0.45 -2.34 3.74; Si10 -1.53 -2.06 1.23; Cl11 -1.88 -4.20 2.26; Cl12 -2.98 -1.19 2.47; Si(s) 0.81 -1.15 0.04; W(s) -1.26 -2.51 -1.14; Si(s) -2.09 -0.07 -0.54; Si(s) -2.51 -4.43 -0.06"}}, "run_times": ["a search for a fragment's poses with the learned potential PET-MAD (96 atoms): 710 s on 16 vCPUs (AMD EPYC).", "a search for a step's saddles with the learned potential PET-MAD (96 atoms): 647 s on 16 vCPUs (AMD EPYC).", "rev-vdW-DF2 search for a saddle and its ends in our DFT code, with the learned potential PET-MAD choosing the steps (96 atoms): 2,089 s on 16 vCPUs (Intel Xeon).", "rev-vdW-DF2 relaxation of a slab in our DFT code (84 atoms): 26 s on 16 vCPUs (AMD EPYC).", "rev-vdW-DF2 single point on a slab in our DFT code, with a search for lower electronic states, 3 runs (84 to 96 atoms): 16 to 234 s each on 16 vCPUs (AMD EPYC).", "r²SCAN+rVV10 single point on a slab in our DFT code, with a search for lower electronic states, 2 runs (84 to 96 atoms): 82 to 164 s each on 16 vCPUs (AMD EPYC).", "optB88-vdW single point on a slab in our DFT code, with a search for lower electronic states, 2 runs (84 to 96 atoms): 29 to 39 s each on 16 vCPUs (AMD EPYC).", "RPBE single point on a slab in our DFT code, with a search for lower electronic states, 2 runs (84 to 96 atoms): 19 to 38 s each on 16 vCPUs (AMD EPYC).", "searches for saddles and their ends with a learned potential, and not DFT (96 atoms): 22 s on one shared H100.", "rev-vdW-DF2 force constants of an adsorbate by finite differences in our DFT code, 2 runs (96 atoms): 677 to 760 s each on 16 vCPUs (AMD EPYC, Intel Xeon)."]}